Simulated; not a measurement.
{"material": "an amorphous solid of 4.7% H, 51.9% N, 43.4% Si by atoms, at 2.8 g/cm³", "nominal_atomic_percent": {"H": 4.7, "N": 51.9, "Si": 43.4}, "how_its_cells_were_made": "Learned potentials (NEPs) cooled 6 melts of about 102 atoms (starting temperature 4000 K) at 8.8 to 35 K/ps, at the stated density. Of several coolings of each, the amorphous one of lowest energy was annealed by the learned potential PET-MAD. The amorphous ones were 4 from NEP89 and 2 from the NEP fitted to PBEsol. VASP, in r²SCAN+rVV10 without spin, then relaxed each glass's atoms at 0 K. Springs hindered gas molecules from forming while it was hot. The density is an input. So fast a quench leaves far more dangling bonds than a real film has, and the composition may really crystallise or unmix.", "cell": "Number 1 of 6. One cell's values scatter about the glass's.", "atoms_in_the_cell": {"H": 5, "N": 53, "Si": 44}, "structure": {"method": "A learned potential's quench, last relaxed in r²SCAN+rVV10 by our DFT code.", "cubic_cell_side_angstrom": 10.556, "positions_angstrom": {"H": [[10.16, 1.81, 3.84], [4.72, 7.78, 3.24], [6.45, 9.89, 3.64], [7.2, 7.01, 3.29], [5.01, 3.06, 1.16]], "N": [[3.53, 2.32, 5.64], [0.33, 8.24, 5.97], [0.38, 8.41, 3.23], [2.59, 4.25, 7.49], [0.82, 3.82, 2.47], [4.53, 7.19, 0.73], [5.88, 3.5, 4.45], [4.55, 1.2, 3.04], [9.93, 5.05, 7.09], [2.11, 3.18, 10.29], [9.18, 6.96, 1.66], [4.74, 4.17, 9.28], [7.54, 1.59, 3.45], [8.7, 0.35, 9.93], [0.43, 8.15, 8.65], [5.58, 6.98, 8.8], [5.97, 8.22, 5.99], [2.56, 6.41, 2.71], [6.91, 5.55, 0.19], [5.33, 5.43, 2.56], [5.99, 3.0, 1.45], [9.93, 10.36, 7.49], [5.96, 2.9, 7.1], [2.07, 1.27, 3.14], [2.14, 10.04, 6.96], [0.88, 2.18, 7.2], [1.14, 0.46, 9.46], [8.49, 3.8, 5.38], [7.4, 8.3, 0.06], [9.4, 6.38, 4.46], [4.83, 9.34, 10.21], [2.89, 9.23, 1.98], [2.43, 6.96, 7.08], [0.09, 1.86, 1.12], [4.19, 5.06, 5.52], [8.52, 7.75, 7.26], [1.26, 5.01, 5.01], [5.83, 1.15, 9.19], [8.67, 9.81, 2.1], [7.9, 4.52, 2.74], [0.14, 9.46, 0.63], [6.37, 0.29, 1.19], [3.58, 0.91, 0.52], [2.44, 8.27, 9.88], [7.39, 10.47, 7.14], [2.85, 8.37, 4.69], [9.32, 6.11, 9.52], [1.71, 5.65, 9.53], [7.31, 5.03, 7.89], [3.31, 3.8, 3.32], [3.41, 1.93, 8.39], [8.75, 2.45, 7.86], [8.56, 9.19, 4.8]], "Si": [[4.6, 9.13, 4.86], [8.26, 6.74, 0.21], [4.92, 3.43, 5.86], [3.24, 0.38, 2.19], [9.98, 5.03, 5.37], [7.64, 3.53, 7.01], [0.7, 3.5, 0.77], [3.56, 8.57, 0.51], [2.57, 1.58, 9.87], [1.93, 4.84, 3.35], [5.76, 7.89, 10.26], [10.26, 3.4, 7.9], [2.59, 5.43, 6.22], [8.4, 6.17, 3.07], [7.75, 9.97, 0.62], [0.6, 2.09, 2.79], [2.88, 4.36, 9.21], [10.01, 8.63, 7.37], [8.58, 0.69, 8.12], [5.07, 2.56, 8.56], [6.55, 4.61, 1.63], [5.88, 10.36, 8.0], [7.53, 8.87, 6.24], [5.16, 0.38, 0.01], [6.07, 5.36, 9.13], [2.12, 8.1, 3.18], [10.24, 0.53, 0.14], [3.38, 2.18, 3.89], [2.02, 8.44, 6.14], [0.9, 0.49, 7.6], [1.84, 7.13, 8.7], [1.06, 9.19, 9.82], [7.87, 10.31, 3.58], [7.57, 3.29, 4.01], [3.92, 10.05, 6.88], [4.71, 4.63, 3.89], [0.06, 4.95, 9.72], [9.94, 8.07, 4.62], [4.29, 6.7, 2.3], [6.14, 1.53, 2.39], [8.71, 6.09, 7.88], [5.2, 8.2, 7.58], [9.9, 8.59, 1.89], [2.54, 2.62, 7.03]]}}, "density": {"method": "It's an input.", "g_per_cm3": 2.8}, "pressure": {"method": "The static pressure at that density, in r²SCAN+rVV10 by our DFT code.", "known_error": "It was within 1.5 GPa of VASP's in 19 films. It depends on the quench, and isn't a prediction of a deposited film's stress.", "gpa": -3.3}, "thermal_conductivity": {"method": "Calculated by the harmonic theory of Allen and Feldman, in r²SCAN+rVV10 without spin, by our plane-wave PAW DFT code. That relaxed the cell's atoms again at its volume, to 0.003 eV/Å, and found its force constants by perturbation theory, at 500 eV and the k-point (¼, ¼, ¼). They were interpolated to 4×4×4 wavevectors, with the long-ranged forces of the Born charges. A mode's diffusivity sums its couplings to the others by the heat flux, and we gave that sum's delta function a Gaussian's standard deviation of 1.8 meV, which is four spacings of the lower half of the modes. The modes have Bose–Einstein statistics, and the structure is frozen at every temperature. Anharmonicity, the long free paths of sound waves, any electrons' heat and a film's interfaces are left out.", "known_error": "It failed its check, and can read far too low. For 17 films of silicon nitride, silicon and carbon at room temperature, it gave a median 0.7 of the measured value, and 0.4 to 1.0 for eight in ten. It told them apart no better than one constant does. Hydrogenated silicon came out at a third of the measured value, and a bulk diamond-like carbon at under a tenth. Three carbon films read 0.8 to 1.5 at room temperature, and 0.4 to 0.9 at 100 K.", "cautions": ["Some of these results are doubtful; see the notes after them."], "at_300_k_w_per_m_k": 1.26, "along_x_y_and_z_at_300_k_w_per_m_k": [1.2, 1.31, 1.26], "by_temperature_w_per_m_k": {"100 K": 0.461, "150 K": 0.745, "200 K": 0.966, "250 K": 1.13, "300 K": 1.26, "400 K": 1.42, "500 K": 1.52, "600 K": 1.59}, "notes_on_the_results": {"cautions": ["In this cell, halving or doubling the Gaussian changes the value at 100 K by 19%."]}}, "dielectric_response": {"method": "Perturbation theory in r²SCAN+rVV10 by our DFT code, on a shifted 2×2×2 mesh, with the ions' part from the harmonic modes at Γ. One soft mode can dominate that part in a cell.", "known_error": "These weren't checked against measurements, and defect levels in a quenched cell's gap can inflate them. In 16 cells the electronic constant was a median 7% above that of a method in VASP, and the static one 11%.", "electronic_dielectric_constant": 4.5, "static_dielectric_constant": 8.3, "mean_born_charges_e": {"H": -0.24, "N": -2.51, "Si": 3.05}}, "run_times": ["r²SCAN+rVV10 relaxation, perturbation theory with a field and Allen–Feldman sums in our DFT code (102 atoms): 645 s on 16 vCPUs (AMD EPYC)."]}